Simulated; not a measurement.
{"formula": "CaMgSn", "space_group": "P2_1/m", "property": "refractive index and optical absorption", "method": {"name": "r²SCAN by independent particles, moved to HSE06's gap, without excitons, local fields, phonons or spin–orbit coupling", "program": "dft", "known_error": "In our test on PbTe, whose gap spin–orbit coupling nearly closes, this method falsely made it a solar cell of 28% efficiency."}, "notes": ["The remaining notes are on the crystal's structure and ground state.", "The ground state's two gaps alone don't show whether spin–orbit coupling has inverted the bands.", "With spin–orbit coupling a gap in r²SCAN is usually too narrow, unless the bands are inverted, so it needn't be nearer the real one than the gap without."], "caution": "Some of these results are doubtful; see the notes after them.", "structure": {"cell": {"a": 7.737, "b": 4.695, "c": 13.335, "beta": 90.11}, "sites": [["Ca", "2e", 0.0104, 0.25, 0.2966], ["Ca", "2e", 0.5219, 0.25, 0.3769], ["Ca", "2e", 0.655, 0.25, 0.0856], ["Mg", "2e", 0.0102, 0.25, 0.9072], ["Mg", "2e", 0.1485, 0.25, 0.5405], ["Mg", "2e", 0.6479, 0.25, 0.7919], ["Sn", "2e", 0.2336, 0.25, 0.0886], ["Sn", "2e", 0.2743, 0.25, 0.7498], ["Sn", "2e", 0.7659, 0.25, 0.5791]], "relaxed_in": "r²SCAN", "starting_structure": "a calculated one from the Alexandria database"}, "values": {"refractive_index_at_long_wavelengths": 4.29, "electronic_permittivity": 18.4, "refractive_index_at_589_nm": 4.99, "refractive_index_at_589_nm_by_polarisation": {"at 31° from a": 4.86, "at 31° from c": 4.95, "along b": 5.2}, "birefringence_at_long_wavelengths": 0.268, "birefringence_at_589_nm": 0.342, "abbe_number": null, "onset_of_direct_absorption_at_1_per_μm_eV": 0.97, "onset_above_band_gap_eV": 0.7, "onset_of_direct_absorption_at_10_per_μm_eV": 1.47, "direct_absorption_at_589_nm_per_μm": 71, "efficiency_of_an_ideal_solar_cell_0.5_μm_thick_by_direct_absorption_percent": 2.7}, "ground_state": {"method": "r²SCAN", "program": "dft", "energy_above_hull_meV_per_atom": 0, "magnetic_order": "none"}, "notes_on_the_results": {"notes": ["Spin–orbit coupling takes much of HSE06's gap, so this spectrum, which lacks it, may be far from the real one.", "Every transition is moved up by 0.08 eV, which makes the least direct gap 0.27 eV, as in HSE06. That is also its band gap.", "The transition across r²SCAN's least direct gap, at Γ, is forbidden or nearly so: its Kane energy 2|p|²/m is under 0.01 eV. The first transition at that point whose mean Kane energy is 1 eV or more lies 1.31 eV higher.", "Direct absorption that is under 1 per μm, but can still matter in a thick piece, begins at the least direct gap of 0.27 eV.", "Some polarisation reaches 1 per μm at 0.89 eV, and at 1.13 eV all of them do, a spread of 0.25 eV. The first polarisation lies along b and the last nearly perpendicular to the bc plane, 90° apart.", "Up to 7 eV, the mean ε₂, smoothed by 0.1 eV, has a peak of 34 at 2.0 eV.", "Light of 589 nm lies above the direct gap, so the index there is the real part of a complex one, which we haven't tested and which can change fast with the wavelength. The mean index doesn't rise from 656 nm to 486, where it is 5.82 and 3.59, so it has no Abbe number.", "Sunlight (AM1.5G) offers 69.0 mA/cm² above the band gap of 0.27 eV, of which a film 500 nm thick on a mirror, with no reflection at its front, absorbs 51.7. With only the radiative loss of a perfect absorber with that gap, a film's efficiency would be 2.7%.", "Spin–orbit coupling, which is left out, narrows the least direct gap by 0.14 eV, and may move the onsets by as much. A solar cell's efficiency could be far from this one.", "Spin–orbit coupling may invert these bands, which would make this spectrum's edge false.", "The onsets share the error of HSE06's gap. In our tests on 27 semiconductors to which it gave under 1 eV, HSE06 missed the measured gap by 0.2 eV on average.", "The remaining notes are on the crystal's structure and ground state.", "In r²SCAN, a gap as narrow as this crystal's is often half the real one, or less."]}, "run_times": {"this_property": ["HSE06 single point with band energies, 3 runs (18 atoms, 30 k-points): from 29 s to 30 s (both of those: bands at 5 k-points) on 32 vCPUs (AMD EPYC), summing to 89 s.", "r²SCAN single point with independent-particle optics (18 atoms, 72 k-points, 219 bands, k·p interpolation between the k-points): 74 s on 16 vCPUs (AMD EPYC).", "r²SCAN single point with independent-particle optics (18 atoms, 72 k-points, 1 k-point for the optics, 54 empty bands): 18 s on 16 vCPUs (AMD EPYC).", "Together these used 72 vCPU-minutes."]}}